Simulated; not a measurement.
{"formula": "In7AlAs8", "space_group": "F-43m", "property": "point defect", "of": {"defect": "C on As's site", "site": ["As", "16e", 0.875, 0.875, 0.875]}, "method": {"name": "r²SCAN+rVV10 supercell at one k-point, searched from several starting structures in PBEsol, corrected for its size, and set against HSE06's band edges", "program": "VASP 6.6.1, with our DFT code for the band edges and the permittivity, and pydefect 0.10.1 for the correction", "known_error": "Twenty-four acceptors' levels were 0.26 eV from measured ones on average, and mostly too deep; formation energies were 0.5 eV off for Schottky and Frenkel pairs, nearly all in halides, and a like calculation of neutral oxygen vacancies was 0.8 eV off."}, "notes": ["Only the nearest neighbours are listed, so longer bonds may be left out."], "caution": "Some of these results are doubtful; see the notes after them.", "values": {"host_band_gap_eV": 0.69, "stable_charges": [0, -1], "transition_levels": [{"charges": "0/-1", "above_valence_band_eV": 0.04, "below_conduction_band_eV": 0.66, "kind": "shallow acceptor"}], "formation_energy_with_fermi_level_at_valence_band_top_eV": {"0": 2.76, "-1": 2.79}, "formation_energy_with_fermi_level_in_mid_gap_eV": 2.45, "growth_for_these_energies": {"favours_the_defect": "most", "chemical_potentials_from_elements_at_0_K_eV": {"C": 0.0, "As": -0.72}, "in_equilibrium_with": ["the phases into which the crystal would decompose, in its place", "elemental C", "elemental In", "solid InAlAs₂ from Alexandria"]}}, "structure": {"cell": {"a": 12.055}, "sites": [["In", "4a", 0, 0, 0], ["In", "24g", 0.0007, 0.25, 0.25], ["Al", "4b", 0.5, 0.5, 0.5], ["As", "16e", 0.3804, 0.3804, 0.3804], ["As", "16e", 0.875, 0.875, 0.875]], "relaxed_in": "r²SCAN+rVV10", "starting_structure": "an ordered model of a disordered alloy, made by putting other elements into a structure from the Materials Project or the Crystallography Open Database and relaxing it with the learned potential PET-OMat"}, "ground_state": {"method": "r²SCAN+rVV10", "program": "our DFT code", "energy_above_hull_meV_per_atom": 8, "magnetic_order": "none"}, "notes_on_the_results": {"notes": ["Charges from +1 to −1 were calculated, in a supercell of 64 atoms whose images lie 12.1 Å apart. There, at one mean-value k-point, away from Γ, VASP relaxed nine defect structures with PBEsol, and then, with r²SCAN+rVV10, the best at each charge that the defect held. A relaxation stops, often at its first step in the second functional, once it is predicted to gain under 4 meV more in the first or 8 meV in the second, and that gain is counted. One that runs out of steps may have up to 50 meV left. The size correction (after Kumagai and Oba) uses a static permittivity of 13.7, from our DFT code's perturbation theory with r²SCAN. That functional gives this crystal a direct gap of only 0.43 eV, so the permittivity is a rough one, from a coarse k-mesh that avoids the points of high symmetry. Of two sites it is on the one that is lowest at a charge of −1, by 0.01 eV in PBEsol. Its other charges were started only there, and on another site its levels may differ.", "Aligned by the mean electrostatic potential, HSE06's valence-band top lies 0.15 eV below r²SCAN+rVV10's, and its conduction-band bottom 0.14 eV above r²SCAN+rVV10's, whose gap is 0.40 eV with the supercell's settings. Unless it is said below, a deep level stays put while those edges move, so its depth changes by that edge's shift.", "The level (0/−1) is shallow: no deeper state of its hole was found by a search that began in PBEsol, and a hydrogen-like model with a calculated band mass of 0.48 free-electron masses binds it by roughly 0.035 eV.", "At a charge of −1, it has 4 In at 2.22 Å, where As had 4 In at 2.61 Å.", "These energies put the crystal 8 meV per atom above its competing phases of other formulas, which is within the functional's error, so it is taken as level with them, which narrows the chemical potentials' range or fixes them.", "With the Fermi level at the valence-band top, the formation energy is 4.47 eV at a charge of +1. By these runs that charge is never stable, and in a larger cell the defect may not keep it.", "The remaining notes are on the crystal's structure and ground state.", "In r²SCAN+rVV10, a gap as narrow as this crystal's is often half the real one, or less."]}, "run_times": {"this_property": ["Our DFT code, r²SCAN single point, 2 runs (16 atoms): 6 s (3×3×3 k-mesh) and 12 s (5×5×5 k-mesh) on 4 vCPUs (AMD EPYC).", "Our DFT code, r²SCAN single point with band energies (16 atoms, 4×4×4 k-mesh, bands at 32 k-points): 15 s on 16 vCPUs (AMD EPYC).", "Our DFT code, r²SCAN single point with band energies, 2 runs (16 atoms, 4×4×4 k-mesh): 10 s (bands at 2 k-points) and 15 s (bands at 4 k-points) on 4 vCPUs (AMD EPYC).", "Our DFT code, HSE06 single point (16 atoms, 4×4×4 k-mesh): 91 s on 16 vCPUs (AMD EPYC).", "Our DFT code, r²SCAN DFPT permittivity and Born charges with their ground state (16 atoms, 3×3×3 k-mesh): 1.9 min on 16 vCPUs (AMD EPYC).", "Our DFT code, r²SCAN DFPT Γ-point phonons with their ground state (16 atoms, 3×3×3 k-mesh): 11 min on 16 vCPUs (AMD EPYC).", "pydefect, finite-size charge corrections, 8 runs: 2 to 3 s each on 4 vCPUs (AMD EPYC), summing to 19 s.", "Its runs, timed or not, include those on the perfect crystal, and any on an element, but not those behind its hull of competing phases."]}}